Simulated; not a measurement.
{"material": "amorphous Lu₀.₅Zr₀.₅O₁.₅N₀.₁₇ on Ge", "family": "amorphous insulators on silicon, germanium and other cubic channels", "design": {"channel": "Ge", "host": "Zr", "guest": "Lu", "share": 0.5, "nitrogen": 0.1}, "what": "one periodic stack of amorphous Lu₀.₅Zr₀.₅O₁.₅N₀.₁₇ and Ge(001), with two interfaces", "formula": "Lu23Zr23Ge88N9O83", "method": "A stack is periodic, with two abrupt interfaces on Ge(001), and has no native oxide, interlayer, hydrogen or fixed charge. The insulator has just enough extra anions to take the electrons of the faces' cut bonds. The insulator was melted and quenched between the faces by the learned potential PET-MAD, with every mass set to 25 u, under restraints that keep the channel whole, its back bonds free of anions, the anions apart and the film unpolarised. Then r²SCAN relaxed it for up to about eight steps at one k-point, with the channel's inner planes held, and lined up the two sides by the potentials at their atoms. The insulator's edges are medians over 6 cells of the glass alone, which PET-MAD quenched and r²SCAN relaxed. They are from PBE0 with 1/ε∞ of exact exchange, in one snapshot of PET-MAD's zero-point and 300 K vibrations. The channel's edges are HSE06's at r²SCAN's lattice, with the valence edge raised as spin–orbit coupling raises r²SCAN's. The code is our DFT code, but for the channel's lattice and spin–orbit shift and the glass's ε∞, which are VASP's.", "check_against_measurements": {"summary": "This method failed its check, against internal photoemission from one group on 12 channels and photoemission from seven groups on silicon. Between channels, a change in the insulator's conduction edge over the channel's valence edge was 0.68 eV off (root mean square), where 0.5 was allowed and predicting no change gives 0.70. A change of insulator was 0.69 eV off for electrons, against 0.64, and 0.87 for holes, against 0.92. Without silica, both were about twice as far off as predicting no change. Against internal photoemission, the conduction edges of insulators other than silica lay 0.5 eV too low on silicon, on average, and 0.5 eV too high on germanium. Barriers for holes were 0.7 eV too high on average, and Al₂O₃'s and HfO₂'s on silicon 0.9 to 2.3 eV too high. Nine of the alloy channels weren't compared, SiGe among them. The channel's gap, which the barrier for electrons subtracts, is unchecked, as are the density, the permittivity and the bonds.", "properties": {}}, "caveats": ["The potential feels no long-range field, and it sets where the ions near the interface end up, and so the interface's dipole. Melting eight pairs again in r²SCAN moved their mean barriers by up to 0.7 eV, and the standard errors leave that out.", "A stack has a gap if r²SCAN gives it over 0.3 eV at its one k-point. The others are averaged in, and the mean is unsound if they are the majority.", "By our own rule, a cell is partly crystallised if its cations' strongest Bragg peak is over half a perfect crystal's. Glassy ones have 0.15 to 0.4 of it, and some lie between.", "The hybrid's gaps of these glasses can miss those of real films by about 2 eV either way. Silica's is 9.9 eV against a measured 8.9 (Afanas'ev and Stesmans, 2000)."], "this_stack": {"electron_barrier_ev": 2.608, "hole_barrier_ev": 1.597, "r2scan_gap_at_one_k_point_ev": 0.089}, "mean_of_all_stacks": {"electron_barrier_ev": 2.178, "hole_barrier_ev": 2.026, "percent_with_a_gap": 70.0}, "partly_crystallised": false, "strongest_bragg_peak_of_the_cations": 0.255, "mean_atom_of_the_channel_faces": {"bonds_to_insulator_anions": 1.812, "bonds_to_insulator_cations": 0.0, "bonds_along_the_face": 0.25, "share_with_under_four_bonds": 0.0}, "largest_force_left_ev_angstrom": 0.343, "quench_ps": 14.1, "structure_from_learned_potential": {"lattice_angstrom": [[11.361, 0.0, 0.0], [0.0, 11.361, 0.0], [0.0, 0.0, 31.11]], "sites_fractional": [["Ge", 0.0608, 0.0705, 0.4603], ["Ge", 0.23, 0.2129, 0.4496], ["Ge", 0.9686, 0.4751, 0.4587], ["Ge", 0.2214, 0.7308, 0.4647], ["Ge", 0.5173, 0.0386, 0.4543], ["Ge", 0.7307, 0.2739, 0.4622], ["Ge", 0.5026, 0.5161, 0.4453], ["Ge", 0.7276, 0.7191, 0.4587], ["Ge", 0.1264, 0.3785, 0.4146], ["Ge", 0.3743, 0.1209, 0.4036], ["Ge", 0.1251, 0.8865, 0.4189], ["Ge", 0.357, 0.6361, 0.4095], ["Ge", 0.6253, 0.3778, 0.4051], ["Ge", 0.8724, 0.1354, 0.4211], ["Ge", 0.6308, 0.8815, 0.4162], ["Ge", 0.8722, 0.6208, 0.4108], ["Ge", 0.9969, 0.2521, 0.3685], ["Ge", 0.2459, 0.9916, 0.3645], ["Ge", 0.0012, 0.7557, 0.3694], ["Ge", 0.247, 0.4995, 0.3656], ["Ge", 0.4992, 0.2516, 0.3628], ["Ge", 0.7583, 0.0024, 0.3693], ["Ge", 0.4998, 0.7573, 0.368], ["Ge", 0.7518, 0.5024, 0.3628], ["Ge", 0.125, 0.125, 0.3195], ["Ge", 0.375, 0.375, 0.3195], ["Ge", 0.125, 0.625, 0.3195], ["Ge", 0.375, 0.875, 0.3195], ["Ge", 0.625, 0.125, 0.3195], ["Ge", 0.875, 0.375, 0.3195], ["Ge", 0.625, 0.625, 0.3195], ["Ge", 0.875, 0.875, 0.3195], ["Ge", 0.0, 0.0, 0.2739], ["Ge", 0.25, 0.25, 0.2739], ["Ge", 0.0, 0.5, 0.2739], ["Ge", 0.25, 0.75, 0.2739], ["Ge", 0.5, 0.0, 0.2739], ["Ge", 0.75, 0.25, 0.2739], ["Ge", 0.5, 0.5, 0.2739], ["Ge", 0.75, 0.75, 0.2739], ["Ge", 0.125, 0.375, 0.2282], ["Ge", 0.375, 0.125, 0.2282], ["Ge", 0.125, 0.875, 0.2282], ["Ge", 0.375, 0.625, 0.2282], ["Ge", 0.625, 0.375, 0.2282], ["Ge", 0.875, 0.125, 0.2282], ["Ge", 0.625, 0.875, 0.2282], ["Ge", 0.875, 0.625, 0.2282], ["Ge", 0.0, 0.25, 0.1826], ["Ge", 0.25, 0.0, 0.1826], ["Ge", 0.0, 0.75, 0.1826], ["Ge", 0.25, 0.5, 0.1826], ["Ge", 0.5, 0.25, 0.1826], ["Ge", 0.75, 0.0, 0.1826], ["Ge", 0.5, 0.75, 0.1826], ["Ge", 0.75, 0.5, 0.1826], ["Ge", 0.125, 0.125, 0.1369], ["Ge", 0.375, 0.375, 0.1369], ["Ge", 0.125, 0.625, 0.1369], ["Ge", 0.375, 0.875, 0.1369], ["Ge", 0.625, 0.125, 0.1369], ["Ge", 0.875, 0.375, 0.1369], ["Ge", 0.625, 0.625, 0.1369], ["Ge", 0.875, 0.875, 0.1369], ["Ge", 0.0054, 0.9987, 0.0908], ["Ge", 0.2557, 0.2432, 0.0886], ["Ge", 0.0112, 0.5005, 0.089], ["Ge", 0.2424, 0.7517, 0.0901], ["Ge", 0.5013, 0.9984, 0.0912], ["Ge", 0.7468, 0.253, 0.092], ["Ge", 0.4964, 0.5022, 0.088], ["Ge", 0.7518, 0.7466, 0.0903], ["Ge", 0.1435, 0.3765, 0.0419], ["Ge", 0.3768, 0.1092, 0.0405], ["Ge", 0.1238, 0.8757, 0.0411], ["Ge", 0.3662, 0.6335, 0.042], ["Ge", 0.6203, 0.3682, 0.043], ["Ge", 0.8801, 0.1302, 0.0503], ["Ge", 0.6249, 0.8733, 0.0456], ["Ge", 0.8926, 0.6393, 0.0442], ["Ge", 0.9859, 0.2696, 0.0024], ["Ge", 0.2825, 0.9522, 0.9909], ["Ge", 0.9713, 0.7961, 0.987], ["Ge", 0.2942, 0.4753, 0.9889], ["Ge", 0.5399, 0.1973, 0.9963], ["Ge", 0.7587, 0.0046, 0.0051], ["Ge", 0.4554, 0.7991, 0.0007], ["Ge", 0.7848, 0.4807, 0.0097], ["Zr", 0.2582, 0.3236, 0.8015], ["Zr", 0.2444, 0.4543, 0.5992], ["O", 0.8536, 0.495, 0.6949], ["Lu", 0.8237, 0.8371, 0.903], ["Zr", 0.7484, 0.1088, 0.6143], ["O", 0.2857, 0.5018, 0.8201], ["O", 0.4219, 0.7691, 0.653], ["O", 0.2869, 0.1907, 0.6279], ["O", 0.6398, 0.9644, 0.6031], ["Zr", 0.9592, 0.4592, 0.8302], ["O", 0.9818, 0.4038, 0.8968], ["O", 0.6011, 0.0482, 0.7883], ["O", 0.6666, 0.9419, 0.898], ["O", 0.129, 0.6042, 0.5794], ["O", 0.9881, 0.9258, 0.7084], ["Lu", 0.46, 0.2581, 0.6295], ["Zr", 0.8285, 0.8519, 0.6799], ["O", 0.5353, 0.8133, 0.5545], ["Zr", 0.5826, 0.5768, 0.9346], ["Zr", 0.1789, 0.5862, 0.7727], ["Zr", 0.1029, 0.79, 0.6936], ["O", 0.3072, 0.7452, 0.5116], ["O", 0.0498, 0.2029, 0.9553], ["O", 0.0713, 0.0749, 0.5176], ["O", 0.8063, 0.2108, 0.897], ["O", 0.0283, 0.4905, 0.7669], ["O", 0.2716, 0.4336, 0.743], ["O", 0.4575, 0.0178, 0.8696], ["O", 0.3712, 0.4388, 0.6476], ["O", 0.822, 0.9334, 0.5396], ["Lu", 0.2382, 0.7749, 0.5793], ["O", 0.7846, 0.7016, 0.5107], ["O", 0.3077, 0.2779, 0.8702], ["Zr", 0.6861, 0.3695, 0.8098], ["Zr", 0.1318, 0.3044, 0.9024], ["O", 0.792, 0.7618, 0.7467], ["N", 0.2274, 0.9647, 0.9377], ["Zr", 0.2346, 0.2933, 0.6921], ["Zr", 0.3724, 0.739, 0.7185], ["O", 0.8777, 0.3466, 0.4555], ["Zr", 0.5255, 0.8386, 0.8811], ["O", 0.4779, 0.2167, 0.9428], ["O", 0.6643, 0.6988, 0.8957], ["O", 0.9228, 0.9817, 0.8753], ["Lu", 0.0336, 0.0106, 0.9313], ["O", 0.4304, 0.2941, 0.7887], ["O", 0.4468, 0.4704, 0.4956], ["N", 0.2492, 0.4138, 0.9377], ["Zr", 0.5607, 0.887, 0.6626], ["N", 0.8726, 0.3686, 0.9824], ["O", 0.6811, 0.3498, 0.5099], ["Zr", 0.9652, 0.9883, 0.5649], ["O", 0.0922, 0.6563, 0.4813], ["O", 0.9373, 0.6998, 0.6773], ["O", 0.092, 0.3241, 0.8348], ["O", 0.8599, 0.1702, 0.5722], ["Zr", 0.4788, 0.9854, 0.5663], ["O", 0.696, 0.955, 0.7007], ["O", 0.8788, 0.2181, 0.6605], ["Lu", 0.2608, 0.0131, 0.8694], ["O", 0.0612, 0.8307, 0.5531], ["O", 0.0114, 0.0378, 0.7911], ["O", 0.5921, 0.2465, 0.8488], ["Lu", 0.76, 0.5002, 0.5434], ["Lu", 0.9906, 0.8588, 0.8114], ["Lu", 0.712, 0.6476, 0.8302], ["O", 0.2097, 0.6514, 0.7082], ["O", 0.7429, 0.5587, 0.9618], ["O", 0.0448, 0.7268, 0.7606], ["Lu", 0.162, 0.7219, 0.8856], ["O", 0.3032, 0.9664, 0.5782], ["Lu", 0.9475, 0.1511, 0.8408], ["N", 0.5575, 0.77, 0.822], ["O", 0.3697, 0.3465, 0.5712], ["N", 0.6962, 0.7481, 0.6467], ["O", 0.7836, 0.4814, 0.8631], ["O", 0.4505, 0.4713, 0.9724], ["O", 0.5028, 0.7441, 0.9496], ["O", 0.6143, 0.5826, 0.5754], ["Lu", 0.9758, 0.3062, 0.6041], ["O", 0.1306, 0.3815, 0.6486], ["O", 0.939, 0.5063, 0.5138], ["O", 0.1083, 0.1291, 0.8809], ["Lu", 0.4702, 0.4148, 0.7345], ["Zr", 0.4262, 0.625, 0.8287], ["Lu", 0.4828, 0.2887, 0.5195], ["Zr", 0.479, 0.134, 0.8151], ["O", 0.1659, 0.1145, 0.6912], ["O", 0.1737, 0.2388, 0.7541], ["O", 0.3586, 0.7438, 0.8745], ["O", 0.6529, 0.3426, 0.7478], ["O", 0.8373, 0.4359, 0.6022], ["N", 0.6567, 0.1015, 0.9766], ["Zr", 0.8036, 0.3758, 0.9178], ["Lu", 0.4732, 0.6443, 0.5337], ["O", 0.1284, 0.3414, 0.5652], ["O", 0.1595, 0.8474, 0.637], ["O", 0.598, 0.627, 0.4708], ["O", 0.4665, 0.5278, 0.8858], ["O", 0.1488, 0.8704, 0.8474], ["Zr", 0.902, 0.6123, 0.7407], ["Lu", 0.7428, 0.3377, 0.6871], ["O", 0.8607, 0.6592, 0.5841], ["O", 0.5886, 0.1732, 0.4705], ["O", 0.3056, 0.2225, 0.4994], ["O", 0.4695, 0.5951, 0.7115], ["Lu", 0.2724, 0.0057, 0.6479], ["Lu", 0.9948, 0.0773, 0.6663], ["Zr", 0.4227, 0.3654, 0.9106], ["O", 0.4525, 0.9969, 0.5022], ["O", 0.6454, 0.4802, 0.6584], ["Lu", 0.6365, 0.1254, 0.9058], ["O", 0.4988, 0.8622, 0.7258], ["O", 0.8472, 0.7717, 0.8393], ["O", 0.4083, 0.2647, 0.6988], ["Lu", 0.2177, 0.1802, 0.5622], ["O", 0.0736, 0.1083, 0.6049], ["O", 0.5205, 0.1611, 0.569], ["Lu", 0.4952, 0.5877, 0.639], ["Zr", 0.0026, 0.6636, 0.5426], ["Zr", 0.7924, 0.5841, 0.6415], ["O", 0.2424, 0.8944, 0.717], ["O", 0.5685, 0.5163, 0.8061], ["Lu", 0.6414, 0.8811, 0.7662], ["O", 0.3012, 0.0887, 0.8055], ["O", 0.6443, 0.2223, 0.6465], ["O", 0.3576, 0.6112, 0.5866], ["O", 0.0771, 0.6069, 0.8397], ["O", 0.8541, 0.3034, 0.8124], ["Lu", 0.7212, 0.8023, 0.5727], ["O", 0.4557, 0.0183, 0.6425], ["N", 0.0195, 0.7793, 0.9319], ["N", 0.8732, 0.9664, 0.6287], ["Lu", 0.1731, 0.0492, 0.7564], ["N", 0.8687, 0.924, 0.972], ["O", 0.6222, 0.3944, 0.9224], ["O", 0.814, 0.5315, 0.7884], ["O", 0.3232, 0.7016, 0.7815]]}, "structure_after_r2scan": {"lattice_angstrom": [[11.361, 0.0, 0.0], [0.0, 11.361, 0.0], [0.0, 0.0, 31.11]], "sites_fractional": [["Ge", 0.0632, 0.0697, 0.4594], ["Ge", 0.2306, 0.211, 0.4506], ["Ge", 0.9573, 0.4603, 0.4594], ["Ge", 0.2131, 0.7268, 0.4657], ["Ge", 0.5234, 0.0355, 0.4555], ["Ge", 0.7105, 0.2887, 0.4635], ["Ge", 0.4965, 0.5184, 0.4463], ["Ge", 0.7253, 0.7139, 0.4593], ["Ge", 0.1248, 0.3756, 0.4166], ["Ge", 0.3767, 0.1186, 0.4059], ["Ge", 0.1214, 0.8827, 0.417], ["Ge", 0.3536, 0.6384, 0.4088], ["Ge", 0.6155, 0.3814, 0.4029], ["Ge", 0.8843, 0.1327, 0.4162], ["Ge", 0.6337, 0.8798, 0.4175], ["Ge", 0.8695, 0.6146, 0.4127], ["Ge", 0.0019, 0.252, 0.3668], ["Ge", 0.2466, 0.9918, 0.3646], ["Ge", 0.9982, 0.751, 0.3692], ["Ge", 0.2441, 0.498, 0.3661], ["Ge", 0.4951, 0.2474, 0.3624], ["Ge", 0.7558, 0.0031, 0.3686], ["Ge", 0.5006, 0.7575, 0.3681], ["Ge", 0.7516, 0.5016, 0.3628], ["Ge", 0.125, 0.125, 0.3195], ["Ge", 0.375, 0.375, 0.3195], ["Ge", 0.125, 0.625, 0.3195], ["Ge", 0.375, 0.875, 0.3195], ["Ge", 0.625, 0.125, 0.3195], ["Ge", 0.875, 0.375, 0.3195], ["Ge", 0.625, 0.625, 0.3195], ["Ge", 0.875, 0.875, 0.3195], ["Ge", 0.0, 0.0, 0.2739], ["Ge", 0.25, 0.25, 0.2739], ["Ge", 0.0, 0.5, 0.2739], ["Ge", 0.25, 0.75, 0.2739], ["Ge", 0.5, 0.0, 0.2739], ["Ge", 0.75, 0.25, 0.2739], ["Ge", 0.5, 0.5, 0.2739], ["Ge", 0.75, 0.75, 0.2739], ["Ge", 0.125, 0.375, 0.2282], ["Ge", 0.375, 0.125, 0.2282], ["Ge", 0.125, 0.875, 0.2282], ["Ge", 0.375, 0.625, 0.2282], ["Ge", 0.625, 0.375, 0.2282], ["Ge", 0.875, 0.125, 0.2282], ["Ge", 0.625, 0.875, 0.2282], ["Ge", 0.875, 0.625, 0.2282], ["Ge", 0.0, 0.25, 0.1826], ["Ge", 0.25, 0.0, 0.1826], ["Ge", 0.0, 0.75, 0.1826], ["Ge", 0.25, 0.5, 0.1826], ["Ge", 0.5, 0.25, 0.1826], ["Ge", 0.75, 0.0, 0.1826], ["Ge", 0.5, 0.75, 0.1826], ["Ge", 0.75, 0.5, 0.1826], ["Ge", 0.125, 0.125, 0.1369], ["Ge", 0.375, 0.375, 0.1369], ["Ge", 0.125, 0.625, 0.1369], ["Ge", 0.375, 0.875, 0.1369], ["Ge", 0.625, 0.125, 0.1369], ["Ge", 0.875, 0.375, 0.1369], ["Ge", 0.625, 0.625, 0.1369], ["Ge", 0.875, 0.875, 0.1369], ["Ge", 0.0062, 0.9979, 0.0917], ["Ge", 0.2548, 0.244, 0.0892], ["Ge", 0.0115, 0.4991, 0.0897], ["Ge", 0.2439, 0.7495, 0.0905], ["Ge", 0.5021, 0.9982, 0.0917], ["Ge", 0.7471, 0.2524, 0.0922], ["Ge", 0.4955, 0.5007, 0.0883], ["Ge", 0.7525, 0.7463, 0.091], ["Ge", 0.1429, 0.3767, 0.0423], ["Ge", 0.3786, 0.1122, 0.0417], ["Ge", 0.1266, 0.8773, 0.0426], ["Ge", 0.3679, 0.6315, 0.0423], ["Ge", 0.6226, 0.3701, 0.0433], ["Ge", 0.8818, 0.1301, 0.0512], ["Ge", 0.6269, 0.8738, 0.0465], ["Ge", 0.8934, 0.6383, 0.0455], ["Ge", 0.9853, 0.2688, 0.0028], ["Ge", 0.2861, 0.953, 0.9927], ["Ge", 0.9745, 0.7949, 0.9894], ["Ge", 0.2925, 0.4776, 0.9879], ["Ge", 0.543, 0.1986, 0.9971], ["Ge", 0.7604, 0.0032, 0.0058], ["Ge", 0.4576, 0.7975, 0.0021], ["Ge", 0.7864, 0.4816, 0.0095], ["Zr", 0.2559, 0.32, 0.8025], ["Zr", 0.2354, 0.4501, 0.599], ["O", 0.8428, 0.4941, 0.6963], ["Lu", 0.8207, 0.8277, 0.9056], ["Zr", 0.7345, 0.1081, 0.6116], ["O", 0.2844, 0.4966, 0.8215], ["O", 0.4142, 0.7664, 0.6545], ["O", 0.2814, 0.1857, 0.6262], ["O", 0.6312, 0.9587, 0.6036], ["Zr", 0.9553, 0.4515, 0.8308], ["O", 0.9791, 0.3973, 0.8979], ["O", 0.603, 0.0464, 0.7902], ["O", 0.665, 0.9348, 0.901], ["O", 0.1185, 0.599, 0.5783], ["O", 0.9771, 0.926, 0.708], ["Lu", 0.4534, 0.2545, 0.6306], ["Zr", 0.8233, 0.8544, 0.6772], ["O", 0.5251, 0.8119, 0.5533], ["Zr", 0.5826, 0.5724, 0.9346], ["Zr", 0.1745, 0.5819, 0.7745], ["Zr", 0.0938, 0.7889, 0.6965], ["O", 0.2975, 0.741, 0.5124], ["O", 0.048, 0.1992, 0.9564], ["O", 0.0634, 0.0678, 0.516], ["O", 0.8042, 0.2019, 0.8983], ["O", 0.0233, 0.4879, 0.7682], ["O", 0.2674, 0.4318, 0.7444], ["O", 0.4568, 0.0133, 0.8707], ["O", 0.3536, 0.4351, 0.6496], ["O", 0.8095, 0.9285, 0.5387], ["Lu", 0.2261, 0.7722, 0.5809], ["O", 0.7822, 0.6962, 0.5113], ["O", 0.306, 0.2723, 0.8716], ["Zr", 0.6852, 0.3655, 0.8101], ["Zr", 0.1298, 0.2996, 0.903], ["O", 0.7778, 0.7439, 0.7569], ["N", 0.2294, 0.9697, 0.9403], ["Zr", 0.2292, 0.2972, 0.6925], ["Zr", 0.3639, 0.7369, 0.7203], ["O", 0.8655, 0.3245, 0.4562], ["Zr", 0.5233, 0.8332, 0.8819], ["O", 0.4763, 0.2111, 0.9444], ["O", 0.6594, 0.6937, 0.895], ["O", 0.9198, 0.9725, 0.876], ["Lu", 0.0323, 0.0049, 0.9321], ["O", 0.4277, 0.2889, 0.7894], ["O", 0.4384, 0.4687, 0.4952], ["N", 0.2476, 0.4102, 0.938], ["Zr", 0.5526, 0.8829, 0.6641], ["N", 0.8713, 0.3665, 0.9831], ["O", 0.6659, 0.3604, 0.5111], ["Zr", 0.9518, 0.9855, 0.5637], ["O", 0.0817, 0.6551, 0.4804], ["O", 0.9265, 0.6995, 0.6801], ["O", 0.09, 0.3181, 0.8357], ["O", 0.8509, 0.166, 0.5703], ["Zr", 0.4725, 0.9825, 0.5677], ["O", 0.6915, 0.9462, 0.7024], ["O", 0.8728, 0.2177, 0.6584], ["Lu", 0.2592, 0.009, 0.87], ["O", 0.0504, 0.8265, 0.5535], ["O", 0.0121, 0.031, 0.7933], ["O", 0.5882, 0.2435, 0.8508], ["Lu", 0.7513, 0.5028, 0.5463], ["Lu", 0.9901, 0.8523, 0.8157], ["Lu", 0.7132, 0.6467, 0.8276], ["O", 0.2019, 0.6504, 0.7102], ["O", 0.7434, 0.561, 0.9623], ["O", 0.0383, 0.7255, 0.7623], ["Lu", 0.1629, 0.7093, 0.8876], ["O", 0.2953, 0.9625, 0.5785], ["Lu", 0.9456, 0.1436, 0.8421], ["N", 0.5542, 0.7671, 0.8226], ["O", 0.3746, 0.3516, 0.5726], ["N", 0.6872, 0.7462, 0.6476], ["O", 0.7785, 0.4738, 0.8639], ["O", 0.4483, 0.473, 0.972], ["O", 0.5041, 0.7406, 0.9516], ["O", 0.6066, 0.5874, 0.5766], ["Lu", 0.9679, 0.3051, 0.6031], ["O", 0.1201, 0.377, 0.6477], ["O", 0.9293, 0.4955, 0.514], ["O", 0.1057, 0.1233, 0.8821], ["Lu", 0.4683, 0.4118, 0.7362], ["Zr", 0.4254, 0.6184, 0.8291], ["Lu", 0.4741, 0.2865, 0.5217], ["Zr", 0.4778, 0.1309, 0.8162], ["O", 0.1589, 0.1158, 0.6907], ["O", 0.171, 0.2382, 0.7544], ["O", 0.3598, 0.7346, 0.8768], ["O", 0.6505, 0.3366, 0.7482], ["O", 0.8254, 0.4316, 0.6039], ["N", 0.6611, 0.1042, 0.9781], ["Zr", 0.8007, 0.3676, 0.9178], ["Lu", 0.4625, 0.6413, 0.5353], ["O", 0.1255, 0.3351, 0.5648], ["O", 0.1503, 0.8427, 0.6389], ["O", 0.5926, 0.627, 0.4715], ["O", 0.4693, 0.5185, 0.8856], ["O", 0.1482, 0.8632, 0.8519], ["Zr", 0.8945, 0.6093, 0.7428], ["Lu", 0.7373, 0.3344, 0.6866], ["O", 0.8534, 0.6541, 0.5852], ["O", 0.6053, 0.1679, 0.4722], ["O", 0.3007, 0.2187, 0.5013], ["O", 0.4602, 0.5922, 0.7126], ["Lu", 0.2655, 0.0014, 0.6493], ["Lu", 0.9883, 0.0773, 0.6652], ["Zr", 0.4225, 0.3602, 0.9115], ["O", 0.4533, 0.0037, 0.5031], ["O", 0.6337, 0.4768, 0.6593], ["Lu", 0.6328, 0.1178, 0.9063], ["O", 0.4899, 0.861, 0.7271], ["O", 0.8571, 0.7533, 0.8452], ["O", 0.4023, 0.2634, 0.6992], ["Lu", 0.2069, 0.1678, 0.5629], ["O", 0.0633, 0.1042, 0.6033], ["O", 0.5242, 0.1578, 0.5701], ["Lu", 0.4821, 0.5835, 0.6412], ["Zr", 0.992, 0.661, 0.5422], ["Zr", 0.7811, 0.5827, 0.6435], ["O", 0.2345, 0.8934, 0.7182], ["O", 0.5641, 0.5112, 0.8051], ["Lu", 0.6336, 0.877, 0.7674], ["O", 0.2983, 0.0853, 0.8064], ["O", 0.6374, 0.2173, 0.6474], ["O", 0.3472, 0.6099, 0.588], ["O", 0.0773, 0.5998, 0.8407], ["O", 0.8521, 0.2953, 0.8143], ["Lu", 0.7099, 0.7966, 0.5731], ["O", 0.4487, 0.0149, 0.6428], ["N", 0.0246, 0.7751, 0.9349], ["N", 0.8633, 0.9657, 0.627], ["Lu", 0.1688, 0.0503, 0.7567], ["N", 0.8712, 0.9218, 0.9738], ["O", 0.6226, 0.3878, 0.9263], ["O", 0.8095, 0.5167, 0.7892], ["O", 0.3193, 0.6977, 0.7833]]}, "definitions": "The barrier for holes is the channel's valence edge less the insulator's, and that for electrons is the insulator's conduction edge less the channel's. By our own rule, the glass's valence edge passes over one filled level for every 20 anions, which in oxides usually puts it 0.2 to 0.7 eV under the highest, and with nitrogen can put it further. Its conduction edge passes over up to as many empty levels that are spread over fewer than ten atoms.", "run_times": ["r²SCAN and HSE06 on the channel's crystal in our DFT code (8 atoms): 44 s on 16 vCPUs (Intel Xeon).", "melt, quench and vibrations of the glass with PET-MAD, 6 runs (101 atoms): 2,057 to 2,162 s each on 4 vCPUs (AMD EPYC).", "r²SCAN relaxation of the glass in our DFT code, 6 runs (101 atoms): 250 to 1,208 s each on 16 vCPUs (AMD EPYC, Intel Xeon).", "levels of the glass in our DFT code, once with HSE06 and twice with dielectric-dependent PBE0, 6 runs (101 atoms): 399 to 893 s each on 16 vCPUs (AMD EPYC, Intel Xeon).", "melt and quench of the insulator on the channel with PET-MAD, 10 runs (226 atoms): 784 to 1,295 s each on 16 vCPUs (AMD EPYC, Intel Xeon).", "r²SCAN relaxation of the stack in our DFT code, 10 runs (226 atoms): 299 to 647 s each on 16 vCPUs (AMD EPYC)."]}